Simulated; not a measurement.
{"series": "Interstitials in monolayer MoSSe", "what_changes": "what is put in", "about": "These values are gathered from the members' own records, and the series may have further members that aren't given here. A pair of members is compared in the methods that have both. The methods disagree on it if two put it in opposite orders, each by more than any stated margin, and it's otherwise too close to tell if one is within that margin. Signs are counted likewise. A percentage is null where the mean size is within the margin. Agreement between methods doesn't show that they're right.", "quantities": [{"quantity": "the neutral defect's formation energy, with every element from its own phase, in eV", "methods_and_checks": ["Plane-wave DFT, of single defects or pairs in free-standing monolayers, in cells of 72 to 252 sites at Γ, with no spin–orbit coupling. Each charge's lowest shape and spin was searched for, and charged cells are corrected to a lone defect. HSE06, r²SCAN+rVV10 and rev-vdW-DF2 are relaxed on their own lattices. The screened hybrid, whose exact exchange follows the sheet's screening, is a single point on HSE06's structure. X_Y is X on a site of Y, v a vacancy, ad an adatom and i an interstitial. The levels missed their lab check, by about 15% of the gap against 12 that were measured on substrates, and ordered those no better than chance. HSE06's type of doping was right in 24 of 26 cases. No formation energy was checked against a measurement."], "members": [{"member": "H_i", "HSE06": 1.54, "r²SCAN+rVV10": 1.48, "rev-vdW-DF2": 1.47}, {"member": "C_i", "note": "At the charge 0 the same atoms were 1.0 eV lower as another defect, in HSE06, which isn't counted.", "HSE06": 4.42, "r²SCAN+rVV10": 4.33, "rev-vdW-DF2": 4.08}, {"member": "S_i", "note": "At the charge 0 the same atoms were 4.5 eV lower as another defect, in HSE06, which isn't counted.", "HSE06": 5.18, "r²SCAN+rVV10": 4.97, "rev-vdW-DF2": 4.67}, {"member": "Ti_i", "note": "At the charge 0 the same atoms were 1.4 eV lower as another defect, in HSE06, which isn't counted.", "HSE06": 3.04, "r²SCAN+rVV10": 3.15, "rev-vdW-DF2": 3.24}, {"member": "Se_i", "note": "At the charge 0 the same atoms were 5.2 eV lower as another defect, in HSE06, which isn't counted.", "HSE06": 6.42, "r²SCAN+rVV10": 6.22, "rev-vdW-DF2": 5.95}, {"member": "Mo_i", "note": "At the charge 0 the same atoms were 1.1 eV lower as another defect, in HSE06, which isn't counted.", "HSE06": 4.55, "r²SCAN+rVV10": 4.44, "rev-vdW-DF2": 4.4}], "agreement": {"margin": 0.1, "all methods": {"on_each_member's_sign": {"agree": 6, "disagree": 0}, "on_each_pair's_order": {"agree": 15, "disagree": 0}}, "r²SCAN+rVV10 against HSE06": {"on_each_member's_sign": {"agree": 6, "disagree": 0}, "on_each_pair's_order": {"agree": 15, "disagree": 0}, "mean_difference": -0.0933, "mean_absolute_difference_as_percent_of_the_mean_size": 3.1, "mean_absolute_difference_in_changes_between_members_as_percent_of_their_mean_size": 6.6}, "rev-vdW-DF2 against HSE06": {"on_each_member's_sign": {"agree": 6, "disagree": 0}, "on_each_pair's_order": {"agree": 15, "disagree": 0}, "mean_difference": -0.223, "mean_absolute_difference_as_percent_of_the_mean_size": 6.9, "mean_absolute_difference_in_changes_between_members_as_percent_of_their_mean_size": 16.0}}}, {"quantity": "the (+1/0) level, in eV above the middle of each method's own gap"}, {"quantity": "the (0/-1) level, in eV above the middle of each method's own gap"}]}